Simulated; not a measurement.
{"reaction": "La(OiPr)3 + NH3 → La(NH2)(OiPr)2 + iPrOH", "what": "Exchange of OiPr in triisopropoxolanthanum with NH3, in the gas", "ligands": {"OiPr": "isopropoxo", "NH2": "amido"}, "about": "Each species is calculated as one uncharged molecule in vacuum, in its lowest form found, whatever its form in a real solid, liquid or vapour. Molecules are chosen to fill series, and some have never been made.", "series": ["Exchange of OiPr in M(OiPr)3 with NH3, in the gas", "Exchange of X in LaX3 with NH3, in the gas"], "method": {"program": "The DFT code, in Gaussian basis sets, with all electrons and scalar relativity (X2C).", "structures": "Shapes, conformers and spins were searched with the learned potential OrbMol-v2. The lowest few of each spin were then relaxed in PBE0-D3(BJ), which also gave the harmonic vibrations. That used x2c-TZVPPall on C and H, and the energies' basis on other atoms.", "energies": "Single points on those structures, each with a search for lower electronic states, in x2c-TZVPPall (quadruple zeta from K on) with added diffuse functions, and with no counterpoise correction. Open shells are unrestricted, and so is a singlet where that lowers it. Each species has the spin that is lowest in ωB97M-V, which is the main method. ωB97M(2) is a double hybrid.", "CCSD(T)": "On restricted Hartree–Fock orbitals, in x2c-TZVPPall, plus MP2's change on going to x2c-QZVPPall with added diffuse functions. Hf to Hg instead have cc-pwCVTZ-PP and cc-pwCVQZ-PP, with core potentials. The valence is correlated, with any shells just under it, and the rest is frozen. It isn't extrapolated to a complete basis.", "thermal_terms": "An ideal gas at 1 bar, of rigid rotors with PBE0-D3(BJ)'s unscaled harmonic vibrations. The entropy of modes under about 100 cm⁻¹ is damped by Grimme's formula. Only one conformer counts, so entropies and free energies of floppy molecules are rough. All the methods share these terms, and the spin–orbit shift.", "charges_and_bond_orders": "Intrinsic charges and spin populations come from the DFT code's own form of intrinsic atomic orbitals, and bond orders are Wiberg–Mayer indices in similar orbitals.", "spin_orbit_coupling": "Its shift is that of self-consistent two-component PBE0, in a triple-zeta basis with spin–orbit core potentials on heavy atoms. A light degenerate radical has its first-order lowering instead, and a free F, Cl or Br atom has its hydride's shift plus that lowering (an atom's from the DFT code's built-in PBE atom)."}, "check_against_measurements": "This reaction counts as unchecked, as the check had too few cases like it. On 30 measured exchange enthalpies (nearly all the mean, per ligand, of replacing all of a centre's halides, methyls or hydrides with HF or water), ωB97M-V is off by a mean of 5 kJ/mol (11%), and passes the marks that were set beforehand.", "check_of_the_search": "Of 139 random reactions that were searched again, with 2.5 times the effort and other random starts, 0 of 263 species and 2 of 32 saddles came out over 4 kJ/mol lower. The largest fall in a barrier was 41 kJ/mol (13%). The reaction enthalpies moved by a mean of 0.1 kJ/mol (0.04%). That leaves out 1 whose repeat hadn't ended.", "products_less_reactants": {"enthalpy_at_298_K_kJ_per_mol": {"ωB97M-V": 88.0, "PBE0-D3(BJ)": 88.7, "r²SCAN-D4": 91.6, "ωB97M(2)": 90.6, "CCSD(T)": 89.5}, "agreement": "The 5 values agree on its sign. They span 4 kJ/mol, or 4% of ωB97M-V's.", "its_parts_kJ_per_mol": {"ωB97M-V electronic energy": 90.6, "spin–orbit shift": 0.0, "PBE0-D3(BJ) zero-point energy": 0.0, "heating to 298 K": -2.7}, "PBE0-D3(BJ)_entropy_at_298_K_J_per_mol_K": 39, "ωB97M-V_Gibbs_energy_at_1_bar_kJ_per_mol": {"298 K": 76, "500 K": 66, "700 K": 54}, "D3(BJ)_dispersion's_part_of_PBE0's_value_kJ_per_mol": 8.3}, "barrier": {"path": "One step, in the reactant's spin, in which one molecule of the co-reactant binds to the centre, and passes a hydrogen to the leaving ligand's donor atom. No other mechanism was searched, and one may be faster. Any complex of the two reactants isn't calculated here. Where a Lewis acid meets a base such as NH3 or H2O, the barrier from their complex can be higher by 100 kJ/mol or more.", "search": "It's the lowest found in 48 tries with the learned potential OrbMol-v2, refined in PBE0-D3(BJ). Only the potential's own saddle, which lies close by, was followed downhill to both sides.", "check_against_measurements": "This kind of step is unchecked, as the check had no such case. A check on 9 measured activation energies (of β-hydride elimination from alkyls of B, Al and Ga, and of the decay of SiH4, Si2H6 and GeH4) missed its marks, as only 5 gave a saddle in PBE0. With ωB97M-V added for such saddles, 9 of the same cases give one, and ωB97M-V is off by a mean of 10 kJ/mol (6.3%), and most on Si2H6, whose saddle lies under its products. Its changes between like molecules are 83% off, and too few are clear for a verdict.", "notes": ["The saddle lies below the separate reactants, which first bind to each other.", "In enthalpy the saddle lies below the separate products, so parting those takes more than this barrier."], "from_the_separate_reactants_to_the_saddle_without_tunnelling": {"enthalpy_at_298_K_kJ_per_mol": {"ωB97M-V": -7.0, "PBE0-D3(BJ)": -9.5, "r²SCAN-D4": -5.3, "ωB97M(2)": -6.3, "CCSD(T)": -9.4}, "agreement": "The 5 values agree on its sign. They span 4 kJ/mol, or 60% of ωB97M-V's.", "its_parts_kJ_per_mol": {"ωB97M-V electronic energy": -0.9, "spin–orbit shift": 0.2, "PBE0-D3(BJ) zero-point energy": -2.2, "heating to 298 K": -4.1}, "PBE0-D3(BJ)_entropy_at_298_K_J_per_mol_K": -156, "ωB97M-V_Gibbs_energy_at_1_bar_kJ_per_mol": {"298 K": 40, "500 K": 72, "700 K": 104}, "D3(BJ)_dispersion's_part_of_PBE0's_value_kJ_per_mol": -7.0}, "saddle_in_PBE0-D3(BJ)": {"imaginary_wavenumber_cm⁻¹": 288, "breaking": [{"bond": "N–H", "length_Å": 1.497, "order": 0.31}, {"bond": "La–O", "length_Å": 2.493, "order": 0.36}], "forming": [{"bond": "O–H", "length_Å": 1.091, "order": 0.52}, {"bond": "La–N", "length_Å": 2.469, "order": 0.57}], "moving_hydrogen's_intrinsic_charge_e": 0.34, "centre's_intrinsic_charge_e": 1.29, "atoms_Å": "La 0.000 0.000 0.000; C -3.222 2.440 0.733; C -3.091 1.222 1.630; C -2.526 1.579 2.988; O -2.252 0.248 1.041; H -2.244 2.906 0.581; H -3.627 2.163 -0.242; H -3.888 3.181 1.180; H -4.085 0.777 1.770; H -2.416 0.686 3.605; H -3.178 2.281 3.510; H -1.544 2.049 2.878; C 2.783 -2.386 2.165; C 2.017 -2.764 0.908; C 1.185 -4.018 1.119; O 1.204 -1.708 0.500; H 3.459 -3.186 2.476; H 2.084 -2.191 2.984; H 3.372 -1.483 1.995; H 2.751 -2.972 0.114; H 0.454 -3.852 1.915; H 1.811 -4.869 1.399; H 0.644 -4.274 0.207; C 0.711 4.289 -0.013; C 1.639 3.117 -0.286; C 2.797 3.085 0.698; O 0.927 1.921 -0.240; H -0.114 4.295 -0.728; H 0.292 4.207 0.993; H 1.239 5.243 -0.088; H 2.056 3.242 -1.297; H 3.393 3.999 0.645; H 2.417 2.982 1.719; H 3.450 2.235 0.490; N -2.015 -0.355 -1.383; H -2.463 0.016 -0.004; H -2.359 -1.261 -1.682; H -2.336 0.303 -2.084"}}, "rates": {"method": "Transition-state theory for this one path, with no tunnelling or recrossing, for a free precursor molecule in 100 Pa of the co-reactant. It's capped where the step or its reverse would outrun the collisions of hard spheres 5 Å across. Where the two bind by over about 90 kJ/mol, most of the precursor can be held as their complex, and reacts more slowly than this. It's the forward rate alone, in the high-pressure limit, so a small molecule at a reactor's pressure can be far slower, and a surface far faster. The rates aren't checked against measurements, and an error of 10 kJ/mol changes one 8-fold at 300 °C. The methods share their entropies, whose error can be tenfold too, and isn't in the spread.", "200 °C": {"log10_of_the_rate_per_s": {"ωB97M-V": -0.7, "PBE0-D3(BJ)": -0.8, "r²SCAN-D4": -1.1, "ωB97M(2)": -1.0, "CCSD(T)": -0.9}, "spread_across_methods_in_powers_of_ten": 0.4, "in_ωB97M-V": {"set_by": "the products' parting", "ΔH_kJ_per_mol": 88, "log10_of_the_prefactor_of_exp(−ΔH/RT)_per_s": 9.1}}, "300 °C": {"log10_of_the_rate_per_s": {"ωB97M-V": 1.1, "PBE0-D3(BJ)": 1.0, "r²SCAN-D4": 0.7, "ωB97M(2)": 0.8, "CCSD(T)": 0.9}, "spread_across_methods_in_powers_of_ten": 0.3, "in_ωB97M-V": {"set_by": "the products' parting", "ΔH_kJ_per_mol": 89, "log10_of_the_prefactor_of_exp(−ΔH/RT)_per_s": 9.1}}, "400 °C": {"log10_of_the_rate_per_s": {"ωB97M-V": 2.3, "PBE0-D3(BJ)": 2.3, "r²SCAN-D4": 2.0, "ωB97M(2)": 2.1, "CCSD(T)": 2.2}, "spread_across_methods_in_powers_of_ten": 0.3, "in_ωB97M-V": {"set_by": "the products' parting", "ΔH_kJ_per_mol": 89, "log10_of_the_prefactor_of_exp(−ΔH/RT)_per_s": 9.2}}}, "species": [{"species": "La(OiPr)3", "name": "triisopropoxolanthanum", "formula": "C9H21LaO3", "spin": "singlet", "starts_relaxed": {"by the learned potential": 48, "by DFT, until clearly higher": 2}, "in_PBE0-D3(BJ)": {"bonds_to_the_centre": [{"ligand": "OiPr", "count": 3, "distances_Å": {"La–O": 2.14}, "bond_order": 1.01, "relaxed_force_constant_N_per_m": 229, "ligand's_intrinsic_charge_e": -0.41}], "angles_degrees": {"O–La–O": [109, 110, 112]}, "centre's_charge_e": {"intrinsic": 1.22, "Bader": 2.14}, "dipole_moment_D": 3.05, "highest_filled_level_eV": -6.96, "orbital_gap_eV": 5.81, "zero_point_energy_kJ_per_mol": 764.3, "entropy_at_298_K_J_per_mol_K": 627, "strongest_harmonic_infrared_bands_[cm⁻¹,km/mol]": [[1018, 383], [1174, 368], [1189, 370], [2963, 232], [3121, 235]], "atoms_Å": "La 0.000 0.000 0.000; C -2.008 2.427 2.726; C -2.335 0.975 2.418; C -2.076 0.080 3.618; O -1.598 0.536 1.319; H -0.952 2.522 2.995; H -2.194 3.052 1.851; H -2.610 2.804 3.556; H -3.406 0.911 2.169; H -2.306 -0.959 3.375; H -2.683 0.377 4.477; H -1.022 0.137 3.906; C 2.233 -1.775 2.916; C 1.799 -2.509 1.658; C 0.944 -3.720 1.989; O 1.105 -1.646 0.812; H 2.818 -2.421 3.575; H 1.353 -1.429 3.467; H 2.841 -0.905 2.659; H 2.705 -2.860 1.138; H 0.043 -3.405 2.522; H 1.486 -4.430 2.619; H 0.640 -4.233 1.075; C 1.174 4.094 -0.272; C 2.034 2.845 -0.156; C 2.753 2.789 1.181; O 1.254 1.704 -0.332; H 0.667 4.118 -1.238; H 0.414 4.095 0.514; H 1.774 5.001 -0.174; H 2.795 2.878 -0.952; H 3.409 3.652 1.320; H 2.024 2.779 1.996; H 3.357 1.883 1.250"}}, {"species": "NH3", "name": "ammonia", "formula": "H3N", "smiles": "N", "spin": "singlet"}, {"species": "La(NH2)(OiPr)2", "name": "amidodiisopropoxolanthanum", "formula": "C6H16LaNO2", "spin": "singlet", "starts_relaxed": {"by the learned potential": 40, "by DFT, until clearly higher": 3}, "in_PBE0-D3(BJ)": {"bonds_to_the_centre": [{"ligand": "NH2", "count": 1, "distances_Å": {"La–N": 2.282}, "bond_order": 1.02, "relaxed_force_constant_N_per_m": 178, "ligand's_intrinsic_charge_e": -0.41}, {"ligand": "OiPr", "count": 2, "distances_Å": {"La–O": 2.146}, "bond_order": 1.0, "relaxed_force_constant_N_per_m": 225, "ligand's_intrinsic_charge_e": -0.41}], "angles_degrees": {"N–La–O": [112], "O–La–O": [118]}, "centre's_charge_e": {"intrinsic": 1.23, "Bader": 2.13}, "dipole_moment_D": 2.42, "highest_filled_level_eV": -6.22, "orbital_gap_eV": 5.08, "zero_point_energy_kJ_per_mol": 571.0, "entropy_at_298_K_J_per_mol_K": 554, "strongest_harmonic_infrared_bands_[cm⁻¹,km/mol]": [[479, 363], [1019, 219], [1174, 214], [1190, 215], [1208, 228]], "atoms_Å": "La 0.000 0.000 0.000; N 1.635 -0.073 -1.590; H 1.650 0.442 -2.464; H 2.554 -0.495 -1.505; C -1.404 3.876 -1.213; C -1.987 2.903 -0.202; C -1.963 3.481 1.204; O -1.297 1.692 -0.242; H -1.428 3.443 -2.215; H -0.363 4.096 -0.962; H -1.961 4.815 -1.228; H -3.037 2.717 -0.476; H -2.537 4.408 1.264; H -2.383 2.769 1.916; H -0.933 3.695 1.502; C 2.154 0.671 3.541; C 1.172 -0.460 3.289; C -0.021 -0.378 4.228; O 0.748 -0.444 1.961; H 1.662 1.635 3.382; H 2.999 0.600 2.855; H 2.537 0.647 4.564; H 1.692 -1.412 3.480; H 0.291 -0.429 5.274; H -0.552 0.565 4.073; H -0.715 -1.198 4.036"}}, {"species": "iPrOH", "name": "isopropanol", "formula": "C3H8O", "smiles": "CC(C)O", "spin": "singlet"}], "run_times": ["search over shapes, conformers and spins, with the learned potential OrbMol-v2, 4 runs (4 to 34 atoms): 11 to 282 s each on 4 vCPUs (AMD EPYC).", "PBE0-D3(BJ) relaxations and vibrations, in the DFT code, 2 runs (26 to 34 atoms): 698 to 726 s each on 16 vCPUs (AMD EPYC).", "single points in four functionals, with PBE0's charges and bond orders, in the DFT code, 3 runs (26 to 38 atoms): 172 to 319 s each on 16 vCPUs (AMD EPYC).", "PBE0-D3(BJ) relaxations and vibrations, in the DFT code, 2 runs (4 to 12 atoms): 7 to 21 s each on 4 vCPUs (AMD EPYC).", "single points in four functionals, with PBE0's charges and bond orders, in the DFT code, 2 runs (4 to 12 atoms): 15 to 40 s each on 4 vCPUs (AMD EPYC).", "PBE0 single points without and with spin–orbit coupling, in the DFT code, 2 runs (34 to 38 atoms): 36 to 39 s each on 16 vCPUs (AMD EPYC).", "CCSD(T) in a triple-zeta basis, and MP2 in a quadruple-zeta one, in the DFT code, 3 runs (26 to 38 atoms): 46 to 104 s each on one H200.", "PBE0 single points without and with spin–orbit coupling, in the DFT code, 2 runs (4 to 12 atoms): 3 to 5 s each on 4 vCPUs (AMD EPYC).", "CCSD(T) in a triple-zeta basis, and MP2 in a quadruple-zeta one, in the DFT code (4 atoms): 3 s on 4 vCPUs (AMD EPYC).", "PBE0 single points without and with spin–orbit coupling, in the DFT code (26 atoms): 26 s on 8 vCPUs (AMD EPYC).", "CCSD(T) in a triple-zeta basis, and MP2 in a quadruple-zeta one, in the DFT code (12 atoms): 17 s on 8 vCPUs (AMD EPYC).", "search for the saddle point, with the learned potential OrbMol-v2 (38 atoms): 1,389 s on 4 vCPUs (AMD EPYC).", "PBE0-D3(BJ) saddle search and vibrations, in the DFT code (38 atoms): 519 s on 16 vCPUs (AMD EPYC)."]}